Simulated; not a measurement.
{"material": "amorphous SiO₂/largely crystalline HfO₂ with an oxide layer of 50% Eu and 50% Zr", "family": "dipole layers between amorphous silica and largely crystalline hafnia", "design": {"dopant": "Zr", "codopant": "Eu", "share": 50}, "added_cations_1e14_per_cm2": {"Eu": 3.63, "Zr": 3.63}, "method": "Learned potentials made this structure. NEP89 quenched the two films, and PET-MAD relaxed them, and then, with every mass set to 25 u, melted the middle of the stack at 5000 K, held it at 3200 K for 4.5 ps, cooled it to 1400 K in 9 ps and then to 100 K, and relaxed it. r²SCAN in VASP at 420 eV (PAW, Γ point, dipole correction) then relaxed it for up to 12 steps, towards 0.12 eV/Å. Atoms tagged 0 stayed where the potentials put them, and those tagged 2 moved as one body. A threshold shift is the vacuum step of a blank, which is the same stack with a layer of HfO₂, less this stack's. The learned potential is poor for open 4f shells, so it melted Y in place of Eu, and only the DFT relaxation tells the two apart. There Eu is trivalent, with its 4f electrons held in the core, so their levels are left out of the gap. Our DFT code has no PAW file of Eu, Gd or Yb with 4f in the core, so VASP calculated these cells. The undoped ones are our DFT code's.", "check_against_measurements": "This method missed its check: for six elements, differences between mean shifts were 0.32 V off, where 0.25 was allowed and predicting no change gives 0.44. That supports a large change's direction, and not its size. The other quantities are unchecked. No measured shift was compared for Eu. No measured shift was compared for Zr.", "limits": "There is no silicon channel, gate metal or fixed charge, and the layer was put at the interface by hand. The potentials have no explicit long-range electrostatics. PET-MAD's energies favour large dipoles more than r²SCAN's do, so it probably exaggerates differences between layers. The slab's free faces can set its gap. The melt's height is fixed by an assumed volume for each oxide, which the added thickness mostly repeats.", "note": "This is one small glass. Its step scatters from glass to glass by 0.6 to 1.2 V, depending on the layer, so only the mean of many is a prediction. A state's shares are of its weight inside VASP's PAW spheres, and another division would give other shares.", "zero_of_the_shifts": "The blank only adds HfO₂ to HfO₂, which should shift nothing, yet its vacuum step lies 0.26 ± 0.05 V from that of the stack with no layer, for an unknown cause. So the zero of these shifts is unsure by about that much, and those from the blank were mostly more negative than the measured ones.", "threshold_shift_of_all_cells_V": {"mean": -0.274, "standard_error": 0.07, "cells": 127, "mean_from_the_stack_with_no_layer": -0.013}, "r2SCAN": {"vacuum_step_hafnia_less_silica_eV": -1.947, "slab_gap_eV": 3.901, "highest_filled_state_shares": {"O": 0.94, "Si": 0.01, "Hf": 0.0, "Eu": 0.04, "Zr": 0.01}, "lowest_empty_state_shares": {"O": 0.15, "Si": 0.0, "Hf": 0.57, "Eu": 0.03, "Zr": 0.25}, "threshold_shift_V": 0.051, "largest_force_left_eV_per_angstrom": 0.206, "dopants": {"Eu": {"effective_coordination_number": 5.9, "oxygen_bond_angstrom": 2.327, "share_of_its_oxygens_on_Si": 0.44, "share_of_its_oxygens_on_Hf": 0.56}, "Zr": {"effective_coordination_number": 5.25, "oxygen_bond_angstrom": 2.064, "share_of_its_oxygens_on_Si": 0.41, "share_of_its_oxygens_on_Hf": 0.53}}, "Si_O_Si_bridges": 42, "oxygens_on_one_Si": 12, "O_O_bonds": 0}, "structure_from_the_learned_potentials": {"cell_angstrom": [10.5, 10.5, 29.0], "elements": "O O O O Si Si O Si Si Si Si O O Si O O O O Si O O O Si O O O Si Si O Si Si Si Si O O O O Si O O O Si O Si O O O O Si O O O O O O Si Si O Si O O O O O Si O O O O Si O O Hf O O O O O O O O O O O O O O Hf O Hf O Hf O O Hf O O O O O Hf Hf O Hf O O O O O Hf O Hf Hf Hf O Hf O Hf O Hf O O O O O O Hf Hf Hf O Hf O O O Hf Hf Hf O O O O Hf Hf O O Eu O O O O Eu Eu Zr Zr O Zr O O Eu O Zr O O O O O", "tags": "1110011010111111010010010010010001010111011110111000001101001110101001011121111211222112221122121211212122222221122212121212111222121121211211121111111111111111111111", "positions_angstrom": [[1.212, 5.678, 10.943], [2.867, 6.528, 12.787], [3.782, 1.14, 14.206], [1.158, 9.436, 7.274], [10.282, 9.322, 8.08], [7.969, 6.375, 12.08], [8.226, 5.186, 15.678], [3.871, 9.848, 6.588], [0.976, 5.883, 14.947], [7.702, 5.45, 6.54], [3.655, 0.302, 9.492], [4.603, 7.181, 11.096], [1.559, 3.113, 10.371], [1.422, 6.672, 12.163], [5.239, 2.041, 12.175], [10.013, 1.469, 10.282], [6.388, 6.367, 6.341], [0.992, 8.184, 11.752], [8.786, 3.986, 8.933], [4.925, 8.612, 6.418], [10.24, 4.609, 9.132], [4.45, 1.598, 8.91], [5.206, 7.167, 7.101], [9.22, 9.654, 12.022], [5.641, 7.363, 8.666], [8.546, 9.056, 5.5], [4.416, 6.954, 12.708], [4.771, 2.083, 7.397], [7.656, 3.997, 5.806], [1.192, 4.566, 9.804], [1.164, 9.407, 5.662], [3.706, 4.853, 7.997], [9.131, 0.048, 5.903], [4.801, 5.063, 9.277], [3.899, 6.18, 7.061], [8.226, 3.415, 10.319], [9.299, 10.493, 7.533], [8.522, 1.9, 10.829], [8.439, 6.869, 17.766], [8.054, 4.846, 12.669], [9.624, 7.906, 7.62], [10.02, 8.557, 11.164], [5.294, 5.648, 13.175], [8.316, 0.143, 12.929], [4.713, 10.378, 10.692], [0.422, 7.996, 5.254], [2.164, 0.62, 10.073], [6.893, 6.247, 10.832], [5.505, 6.409, 9.978], [3.931, 3.467, 7.165], [6.352, 2.299, 7.264], [4.395, 0.877, 6.354], [0.125, 0.099, 5.197], [2.744, 9.601, 5.404], [8.819, 0.004, 14.439], [1.083, 1.623, 10.825], [9.46, 7.758, 5.984], [9.173, 7.166, 11.325], [7.792, 2.586, 6.611], [8.871, 6.288, 5.764], [8.579, 1.697, 12.449], [7.142, 1.09, 10.416], [7.756, 7.063, 13.651], [8.246, 1.367, 5.621], [5.91, 0.702, 11.457], [8.867, 2.793, 7.822], [1.129, 1.499, 12.412], [2.251, 5.004, 8.695], [7.91, 5.144, 8.145], [4.518, 2.444, 13.582], [3.472, 9.816, 8.176], [10.293, 9.172, 9.687], [1.84, 2.496, 18.264], [5.672, 5.837, 16.083], [1.32, 9.33, 23.8], [5.558, 5.758, 19.685], [0.319, 5.758, 19.989], [8.077, 0.552, 18.257], [5.64, 3.862, 17.887], [6.563, 5.832, 23.803], [3.025, 9.275, 20.062], [3.02, 4.268, 18.149], [1.635, 7.58, 21.984], [9.378, 9.335, 23.751], [9.374, 5.839, 23.758], [0.543, 6.195, 13.424], [0.176, 2.199, 19.439], [5.415, 0.582, 23.372], [4.165, 4.09, 21.79], [8.007, 5.836, 22.281], [5.497, 9.471, 19.69], [4.486, 7.616, 19.689], [4.165, 0.583, 21.785], [6.89, 4.085, 21.988], [6.748, 5.73, 17.975], [6.89, 0.584, 21.987], [3.033, 5.841, 20.171], [4.121, 5.842, 23.748], [8.287, 5.814, 20.153], [0.425, 4.228, 17.912], [5.419, 4.084, 23.375], [4.325, 0.636, 19.705], [6.889, 7.584, 21.99], [4.42, 4.08, 19.694], [1.638, 0.582, 21.983], [9.417, 0.584, 21.797], [9.377, 2.334, 23.752], [6.564, 9.334, 23.803], [1.635, 4.086, 21.978], [2.753, 9.332, 22.267], [4.122, 9.335, 23.74], [9.63, 0.337, 19.659], [1.729, 9.223, 18.309], [0.172, 0.582, 23.378], [9.416, 4.086, 21.798], [5.414, 7.583, 23.376], [0.572, 7.527, 18.194], [0.173, 4.083, 23.379], [3.156, 7.424, 18.171], [0.17, 7.581, 23.382], [2.586, 9.297, 16.423], [1.319, 5.829, 23.802], [8.268, 9.158, 19.993], [1.32, 2.336, 23.794], [8.254, 4.096, 18.186], [2.946, 2.474, 20.049], [6.988, 2.356, 18.468], [2.755, 5.834, 22.27], [8.005, 9.334, 22.279], [4.122, 2.335, 23.739], [9.588, 4.103, 19.738], [6.564, 2.334, 23.799], [8.022, 2.269, 16.463], [0.102, 10.485, 17.755], [8.007, 2.334, 22.278], [9.511, 7.499, 19.615], [2.754, 2.335, 22.265], [5.521, 2.354, 19.982], [8.223, 2.397, 20.14], [9.417, 7.581, 21.797], [0.505, 4.322, 15.085], [1.729, 5.908, 18.576], [6.62, 9.496, 17.906], [4.164, 7.582, 21.787], [2.794, 0.649, 18.316], [1.572, 2.341, 14.287], [3.331, 3.57, 13.777], [2.454, 5.97, 15.676], [4.604, 8.062, 13.837], [0.318, 9.279, 19.968], [3.924, 0.48, 16.252], [4.166, 7.73, 15.9], [8.596, 7.312, 15.647], [9.505, 3.726, 16.415], [8.191, 9.094, 16.546], [9.138, 0.522, 16.339], [10.475, 6.941, 15.698], [6.718, 10.365, 12.629], [3.977, 4.251, 15.967], [5.46, 9.434, 16.311], [6.767, 4.887, 14.181], [5.524, 0.889, 17.937], [5.877, 7.591, 18.101], [5.648, 3.162, 14.603], [0.025, 1.98, 15.941], [2.714, 2.443, 16.376]]}, "structure_after_r2SCAN": {"cell_angstrom": [10.5, 10.5, 29.0], "elements": "O O O O Si Si O Si Si Si Si O O Si O O O O Si O O O Si O O O Si Si O Si Si Si Si O O O O Si O O O Si O Si O O O O Si O O O O O O Si Si O Si O O O O O Si O O O O Si O O Hf O O O O O O O O O O O O O O Hf O Hf O Hf O O Hf O O O O O Hf Hf O Hf O O O O O Hf O Hf Hf Hf O Hf O Hf O Hf O O O O O O Hf Hf Hf O Hf O O O Hf Hf Hf O O O O Hf Hf O O Eu O O O O Eu Eu Zr Zr O Zr O O Eu O Zr O O O O O", "tags": "1110011010111111010010010010010001010111011110111000001101001110101001011121111211222112221122121211212122222221122212121212111222121121211211121111111111111111111111", "positions_angstrom": [[1.403, 5.78, 10.884], [2.672, 6.805, 13.025], [3.583, 0.788, 13.908], [1.158, 9.436, 7.274], [10.282, 9.322, 8.08], [7.798, 6.241, 12.04], [7.86, 4.715, 15.433], [3.871, 9.848, 6.588], [0.555, 5.336, 14.79], [7.702, 5.45, 6.54], [3.592, 0.319, 9.438], [4.316, 7.117, 10.997], [1.432, 3.133, 10.474], [1.288, 6.617, 12.222], [5.002, 1.991, 11.963], [9.899, 1.448, 10.111], [6.388, 6.367, 6.341], [0.693, 8.095, 11.941], [8.786, 3.986, 8.933], [4.925, 8.612, 6.418], [10.216, 4.643, 9.215], [4.45, 1.598, 8.91], [5.206, 7.167, 7.101], [8.89, 9.513, 11.792], [5.641, 7.363, 8.666], [8.546, 9.056, 5.5], [4.252, 7.035, 12.617], [4.771, 2.083, 7.397], [7.656, 3.997, 5.806], [1.199, 4.594, 9.828], [1.164, 9.407, 5.662], [3.706, 4.853, 7.997], [9.131, 0.048, 5.903], [4.78, 5.035, 9.261], [3.899, 6.18, 7.061], [8.158, 3.388, 10.28], [9.299, 10.493, 7.533], [8.426, 1.849, 10.724], [8.056, 6.34, 17.615], [7.729, 4.687, 12.551], [9.624, 7.906, 7.62], [9.836, 8.418, 11.11], [4.934, 5.622, 13.13], [8.155, 0.038, 12.784], [4.593, 10.29, 10.628], [0.422, 7.996, 5.254], [2.073, 0.69, 9.86], [6.677, 6.291, 10.866], [5.362, 6.416, 9.949], [3.931, 3.467, 7.165], [6.352, 2.299, 7.264], [4.395, 0.877, 6.354], [0.125, 0.099, 5.197], [2.744, 9.601, 5.404], [8.734, -0.187, 14.256], [0.958, 1.575, 10.673], [9.46, 7.758, 5.984], [9.039, 6.982, 11.265], [7.792, 2.586, 6.611], [8.871, 6.288, 5.764], [8.518, 1.59, 12.343], [7.028, 1.058, 10.332], [7.562, 6.894, 13.573], [8.246, 1.367, 5.621], [5.773, 0.668, 11.34], [8.867, 2.793, 7.822], [0.956, 1.138, 12.198], [2.251, 5.004, 8.695], [7.91, 5.144, 8.145], [4.205, 2.171, 13.373], [3.472, 9.816, 8.176], [10.295, 9.07, 9.692], [1.278, 1.856, 17.86], [5.356, 5.417, 15.966], [0.722, 8.721, 23.545], [4.948, 5.142, 19.583], [-0.246, 5.182, 19.736], [7.664, 0.047, 18.093], [5.202, 3.361, 17.753], [5.965, 5.222, 23.548], [2.484, 8.676, 19.802], [2.491, 3.62, 17.941], [1.037, 6.97, 21.728], [8.78, 8.725, 23.495], [8.776, 5.23, 23.502], [0.446, 5.694, 13.233], [-0.355, 1.614, 19.199], [4.817, -0.027, 23.116], [3.567, 3.48, 21.535], [7.409, 5.226, 22.026], [4.947, 8.953, 19.534], [3.997, 7.048, 19.486], [3.567, -0.027, 21.53], [6.292, 3.475, 21.732], [6.374, 5.185, 18.076], [6.292, -0.026, 21.732], [2.442, 5.227, 19.94], [3.523, 5.233, 23.493], [7.669, 5.212, 19.886], [-0.055, 3.696, 17.713], [4.821, 3.474, 23.12], [3.778, 0.09, 19.454], [6.291, 6.974, 21.734], [3.846, 3.457, 19.488], [1.04, -0.027, 21.728], [8.819, -0.026, 21.542], [8.779, 1.724, 23.497], [5.966, 8.724, 23.548], [1.037, 3.476, 21.722], [2.155, 8.722, 22.012], [3.524, 8.725, 23.485], [9.183, -0.274, 19.474], [1.329, 8.621, 18.014], [-0.426, -0.028, 23.123], [8.818, 3.476, 21.543], [4.816, 6.974, 23.12], [0.153, 6.96, 17.991], [-0.425, 3.473, 23.123], [2.763, 6.804, 17.914], [-0.428, 6.971, 23.126], [2.134, 8.717, 16.13], [0.721, 5.219, 23.546], [7.738, 8.584, 19.714], [0.722, 1.726, 23.539], [7.813, 3.516, 17.971], [2.389, 1.827, 19.815], [6.495, 1.794, 18.27], [2.157, 5.224, 22.014], [7.407, 8.724, 22.024], [3.524, 1.725, 23.484], [9.128, 3.47, 19.516], [5.966, 1.724, 23.544], [7.626, 1.722, 16.222], [-0.315, 9.847, 17.595], [7.409, 1.724, 22.022], [9.079, 6.922, 19.393], [2.156, 1.726, 22.01], [4.984, 1.762, 19.746], [7.666, 1.864, 19.93], [8.819, 6.971, 21.542], [-0.004, 3.801, 14.852], [1.247, 5.314, 18.324], [6.237, 8.93, 17.894], [3.566, 6.972, 21.532], [2.332, 0.057, 18.011], [1.196, 1.904, 14.144], [2.968, 3.226, 13.638], [1.966, 5.34, 15.634], [4.631, 8.15, 13.689], [-0.204, 8.645, 19.789], [3.641, -0.151, 15.905], [3.684, 7.122, 15.478], [8.197, 6.842, 15.564], [9.014, 3.226, 16.231], [7.768, 8.664, 16.345], [8.77, 0.004, 16.224], [10.082, 6.446, 15.47], [6.539, 10.392, 12.571], [3.67, 3.742, 15.904], [4.991, 8.646, 16.404], [6.363, 4.608, 14.007], [5.115, 0.321, 17.719], [5.643, 7.019, 18.26], [5.335, 2.863, 14.406], [-0.21, 1.521, 16.152], [2.417, 1.849, 16.14]]}, "run_times": ["melt and quench of 2 cells with the learned potential PET-MAD, 64 runs (166 atoms): 3,130 to 5,239 s each on 4 vCPUs (AMD EPYC, Intel Xeon).", "r²SCAN relaxation in VASP, 128 runs (166 atoms): 823 to 12,157 s each on 16 vCPUs (AMD EPYC, Intel Xeon).", "HSE06 single point in VASP, 4 runs (166 atoms): 1,653 to 2,322 s each on 16 vCPUs (AMD EPYC, Intel Xeon)."]}